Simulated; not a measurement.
{"formula": "K(IF5)2(HF2)", "space_group": "I4/mcm", "property": "electric field gradients and quadrupole couplings", "method": {"name": "r²SCAN", "program": "dft", "known_error": "In our tests on 74 crystals, 83 quadrupole couplings of various elements lay typically 10% from the measured ones, and within 25% four times in five, though small ones can be far off."}, "notes": ["The gradients are for atoms at rest. Vzz is the tensor's principal value of largest size. A coupling is the size of eQVzz/h, for the isotope's tabulated quadrupole moment Q (Stone, IAEA, INDC(NDS)-0833, 2021). A site's number counts its element's sites in the structure's order.", "Spin–orbit coupling is left out, which can move the gradients at and beside I. In our tests it moved some heavy elements' by next to nothing, and Bi's in Bi₂Se₃ by over half.", "Our tests had no ²H.", "The remaining notes are on the crystal's structure and ground state.", "The gap of a halide in r²SCAN is typically 25 to 35% too narrow, by our tests.", "With spin–orbit coupling a gap in r²SCAN is usually too narrow, so it needn't be nearer the real one than the gap without."], "structure": {"cell": {"a": 9.812, "c": 10.586}, "sites": [["K", "4a", 0, 0, 0.25], ["H", "4b", 0, 0.5, 0.25], ["I", "8h", 0.157, 0.657, 0], ["F", "8g", 0, 0.5, 0.1422], ["F", "8h", 0.2907, 0.7907, 0], ["F", "32m", 0.0834, 0.2215, 0.3749]], "relaxed_in": "r²SCAN", "starting_structure": "a measured one from the Crystallography Open Database"}, "values": {"sites": {"K": {"Vzz_1e21_V_per_m2": 1.26, "asymmetry": 0.0, "isotope": "39K", "quadrupole_coupling_size_MHz": 1.83, "highest_NQR_line_MHz": 0.917}, "H": {"Vzz_1e21_V_per_m2": 0.86, "asymmetry": 0.0, "isotope": "2H", "quadrupole_coupling_size_MHz": 0.059, "highest_NQR_line_MHz": 0.044}, "I": {"Vzz_1e21_V_per_m2": -40.7, "asymmetry": 0.05, "Vzz_axis": "at right angles to c (towards a neighbouring F)", "isotope": "127I", "quadrupole_coupling_size_MHz": 677, "highest_NQR_line_MHz": 203}, "F1": {"Vzz_1e21_V_per_m2": 10.7, "asymmetry": 0.47}, "F2": {"Vzz_1e21_V_per_m2": 23.7, "asymmetry": 0.01}, "F3": {"Vzz_1e21_V_per_m2": 17.2, "asymmetry": 0.13}}}, "ground_state": {"method": "r²SCAN", "program": "dft", "energy_above_hull_meV_per_atom": 0, "magnetic_order": "none"}, "notes_on_the_results": {"notes": ["Among the atoms of I, Vzz lies along 2 different directions.", "By Löwdin's projections, I's p orbital along the axis of Vzz holds 0.92 electrons, and the two across it 0.70 each on average. These counts move charge from anions to cations, so they compare only between sites with like neighbours, and to about 0.03 electron. In our tests such counts followed large changes of a gradient, but not always those of about 10%."]}, "run_times": {"this_property": ["r²SCAN single point with electric field gradients (32 atoms, 72 k-points): 22 s on 4 vCPUs (AMD EPYC).", "r²SCAN single point (32 atoms, 72 k-points): 35 s on 4 vCPUs (AMD EPYC).", "Together these used 3.8 vCPU-minutes."]}}